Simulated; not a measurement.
{"formula": "Pd6SnSbTe", "space_group": "I4mm", "property": "electric field gradients and quadrupole couplings", "method": {"name": "r²SCAN", "program": "our DFT code", "known_error": "In our tests on 74 crystals, 83 quadrupole couplings of various elements lay typically 10% from the measured ones, and within 25% four times in five, though small ones can be far off."}, "notes": ["The gradients are for atoms at rest. Vzz is the tensor's principal value of largest size. A coupling is the size of eQVzz/h, for the isotope's tabulated quadrupole moment Q (Stone, IAEA, INDC(NDS)-0833, 2021). A site's number counts its element's sites in the structure's order.", "Spin–orbit coupling is left out, which can move the gradients at and beside Sn, Sb and Te. In our tests it moved some heavy elements' by next to nothing, and Bi's in Bi₂Se₃ by over half."], "caution": "Some of these results are doubtful; see the notes after them.", "structure": {"cell": {"a": 4.026, "c": 20.844}, "sites": [["Pd", "2a", 0, 0, 0], ["Pd", "2a", 0, 0, 0.3001], ["Pd", "4b", 0, 0.5, 0.0955], ["Pd", "4b", 0, 0.5, 0.4051], ["Sn", "2a", 0, 0, 0.499], ["Sb", "2a", 0, 0, 0.1765], ["Te", "2a", 0, 0, 0.8154]], "relaxed_in": "r²SCAN", "starting_structure": "a calculated one, made by putting other elements into a structure from the Materials Project or the Crystallography Open Database and relaxing it with the learned potential PET-OMat"}, "values": {"sites": {"Pd1": {"Vzz_1e21_V_per_m2": -7.05, "asymmetry": 0.0, "isotope": "105Pd", "quadrupole_coupling_size_MHz": 113, "highest_NQR_line_MHz": 33.8}, "Pd2": {"Vzz_1e21_V_per_m2": -5.52, "asymmetry": 0.0, "isotope": "105Pd", "quadrupole_coupling_size_MHz": 88.0, "highest_NQR_line_MHz": 26.4}, "Pd3": {"Vzz_1e21_V_per_m2": 4.05, "asymmetry": 0.84, "isotope": "105Pd", "quadrupole_coupling_size_MHz": 64.7, "highest_NQR_line_MHz": 17.5}, "Pd4": {"Vzz_1e21_V_per_m2": 4.63, "asymmetry": 0.15, "isotope": "105Pd", "quadrupole_coupling_size_MHz": 73.8, "highest_NQR_line_MHz": 22.0}, "Sn": {"Vzz_1e21_V_per_m2": -1.66, "asymmetry": 0.0}, "Sb": {"Vzz_1e21_V_per_m2": -18.8, "asymmetry": 0.0, "Vzz_axis": "along c (towards a neighbouring Pd)", "isotope": "121Sb", "quadrupole_coupling_size_MHz": 246, "highest_NQR_line_MHz": 73.9}, "Te": {"Vzz_1e21_V_per_m2": -7.71, "asymmetry": 0.0}}}, "ground_state": {"method": "r²SCAN", "program": "our DFT code", "energy_above_hull_meV_per_atom": 32, "magnetic_order": "none"}, "notes_on_the_results": {"notes": ["By Löwdin's projections, Sb's p orbital along the axis of Vzz holds 1.21 electrons, and the two across it 1.03 each on average. These counts move charge from anions to cations, so they compare only between sites with like neighbours, and to about 0.03 electron. In our tests an imbalance of under 0.2 electron followed the gradient poorly.", "The gradient at Pd1, Pd2, Pd3 and Pd4 is what is left of large parts that cancel. In our repeats of gradients over 0.3 × 10²¹ V/m² that passed our other checks, our DFT code's and VASP's sizes differed by over a quarter at 3 of 36 sites of Pd and 12 of 55 of Pt.", "At Pd1, Pd2, Pd3, Pd4, Sn and Te, a coarser mesh of k-points may change the gradient by up to a quarter, or by 0.04 × 10²¹ V/m² where it is small.", "Where the asymmetry is near 1, Vzz's sign and axis say little."]}, "run_times": {"this_property": ["Our DFT code, r²SCAN single point with electric field gradients (9 atoms, 2,304 k-points): 38 s on 16 vCPUs (Intel Xeon).", "Our DFT code, r²SCAN single point with electric field gradients (9 atoms, 1,152 k-points): 75 s on 4 vCPUs (Intel Xeon).", "Our DFT code, r²SCAN single point (9 atoms, 576 k-points): 78 s on 4 vCPUs (Intel Xeon).", "Together these used 20 vCPU-minutes."]}}